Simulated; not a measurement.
{"reaction": "GaBr3(py) → GaBr3 + pyridine", "what": "Loss of py from tribromo(pyridine)gallium as a neutral molecule, in the gas", "ligands": {"py": "pyridine"}, "about": "Each species is calculated as one uncharged molecule in vacuum, in its lowest form found, whatever its form in a real solid, liquid or vapour. Molecules are chosen to fill series, and some have never been made.", "series": ["Loss of py from MBr3(py) as a neutral molecule, in the gas", "Loss of L from GaBr3L as a neutral molecule, in the gas", "Loss of py from Ga(py)Z3 as a neutral molecule, in the gas"], "method": {"program": "The DFT code, in Gaussian basis sets, with all electrons and scalar relativity (X2C).", "structures": "Shapes, conformers and spins were searched with the learned potential OrbMol-v2. The lowest few of each spin were then relaxed in PBE0-D3(BJ), which also gave the harmonic vibrations. That used x2c-TZVPPall on C and H, and the energies' basis on other atoms.", "energies": "Single points on those structures, each with a search for lower electronic states, in x2c-TZVPPall (quadruple zeta from K on) with added diffuse functions, and with no counterpoise correction. Open shells are unrestricted, and so is a singlet where that lowers it. Each species has the spin that is lowest in ωB97M-V, which is the main method. ωB97M(2) is a double hybrid.", "CCSD(T)": "On restricted Hartree–Fock orbitals, in x2c-TZVPPall, plus MP2's change on going to x2c-QZVPPall with added diffuse functions. Hf to Hg instead have cc-pwCVTZ-PP and cc-pwCVQZ-PP, with core potentials. The valence is correlated, with any shells just under it, and the rest is frozen. It isn't extrapolated to a complete basis.", "thermal_terms": "An ideal gas at 1 bar, of rigid rotors with PBE0-D3(BJ)'s unscaled harmonic vibrations. The entropy of modes under about 100 cm⁻¹ is damped by Grimme's formula. Only one conformer counts, so entropies and free energies of floppy molecules are rough. All the methods share these terms, and the spin–orbit shift.", "charges_and_bond_orders": "Intrinsic charges and spin populations come from the DFT code's own form of intrinsic atomic orbitals, and bond orders are Wiberg–Mayer indices in similar orbitals.", "spin_orbit_coupling": "Only degenerate radicals' first-order lowering is counted, from their PBE0 orbitals, or for a free atom from the DFT code's built-in PBE atom."}, "check_against_measurements": "On 25 measured binding enthalpies of neutral ligands (mostly CO on transition metals, and amines and ethers on group 13), ωB97M-V is off by a mean of 13 kJ/mol (12%), and misses the marks that were set beforehand. Its changes between like molecules are 52% off, and 23 of the 27 clear ones have the right sign. The other methods' mean errors are PBE0-D3(BJ) 14% (a miss), r²SCAN-D4 17% (a miss), ωB97M(2) 27% (a miss), CCSD(T) 9.9% on 18. CCSD(T)'s leaves out 2 cases with a free Cu atom or opposed spins, withheld by a rule made after this check showed that such values can be far off.", "check_of_the_search": "Of 139 random reactions that were searched again, with 2.5 times the effort and other random starts, 0 of 263 species and 2 of 32 saddles came out over 4 kJ/mol lower. The largest fall in a barrier was 41 kJ/mol (13%). The reaction enthalpies moved by a mean of 0.1 kJ/mol (0.04%). That leaves out 1 whose repeat hadn't ended.", "products_less_reactants": {"enthalpy_at_298_K_kJ_per_mol": {"ωB97M-V": 134.8, "PBE0-D3(BJ)": 134.7, "r²SCAN-D4": 134.6, "ωB97M(2)": 140.2, "CCSD(T)": 140.9}, "agreement": "The 5 values agree on its sign. They span 6 kJ/mol, or 5% of ωB97M-V's.", "its_parts_kJ_per_mol": {"ωB97M-V electronic energy": 142.5, "spin–orbit shift": 0.0, "PBE0-D3(BJ) zero-point energy": -6.3, "heating to 298 K": -1.4}, "PBE0-D3(BJ)_entropy_at_298_K_J_per_mol_K": 161, "ωB97M-V_Gibbs_energy_at_1_bar_kJ_per_mol": {"298 K": 87, "500 K": 52, "700 K": 17}, "D3(BJ)_dispersion's_part_of_PBE0's_value_kJ_per_mol": 19.0}, "the_broken_bond_in_PBE0-D3(BJ)": {"ligand": "py", "distances_Å": {"Ga–N": 2.043}, "bond_order": 0.47, "relaxed_force_constant_N_per_m": 131, "ligand's_intrinsic_charge_e": 0.32, "ligand's_Bader_charge_e": 0.16, "electronic_energy_to_part_the_unrelaxed_fragments_kJ_per_mol": 178, "their_relaxation_afterwards_kJ_per_mol": {"the rest": -32, "the ligand": -3}}, "ceilings_on_the_rate": {"method": "A rough ceiling, as no path was searched: the equilibrium constant, times the rate at which the two products would rejoin if every collision of hard spheres 5 Å across did so, and at most kT/h. A barrier to rejoining, a change of spin or the need to line up makes the real rate lower, perhaps by powers of ten. It's the forward rate alone, in the high-pressure limit, so a small molecule at a reactor's pressure can be far slower, and a surface far faster. The rates aren't checked against measurements, and an error of 10 kJ/mol changes one 8-fold at 300 °C. The methods share their entropies, whose error can be tenfold too, and isn't in the spread.", "200 °C": {"log10_of_the_rate_per_s": {"ωB97M-V": 3.5, "PBE0-D3(BJ)": 3.5, "r²SCAN-D4": 3.5, "ωB97M(2)": 2.9, "CCSD(T)": 2.8}, "spread_across_methods_in_powers_of_ten": 0.7, "in_ωB97M-V": {"set_by": "the products' parting", "ΔH_kJ_per_mol": 132, "log10_of_the_prefactor_of_exp(−ΔH/RT)_per_s": 18.1}}, "300 °C": {"log10_of_the_rate_per_s": {"ωB97M-V": 6.1, "PBE0-D3(BJ)": 6.1, "r²SCAN-D4": 6.1, "ωB97M(2)": 5.6, "CCSD(T)": 5.5}, "spread_across_methods_in_powers_of_ten": 0.6, "in_ωB97M-V": {"set_by": "the products' parting", "ΔH_kJ_per_mol": 131, "log10_of_the_prefactor_of_exp(−ΔH/RT)_per_s": 18.0}}, "400 °C": {"log10_of_the_rate_per_s": {"ωB97M-V": 7.9, "PBE0-D3(BJ)": 7.9, "r²SCAN-D4": 7.9, "ωB97M(2)": 7.5, "CCSD(T)": 7.4}, "spread_across_methods_in_powers_of_ten": 0.5, "in_ωB97M-V": {"set_by": "the products' parting", "ΔH_kJ_per_mol": 129, "log10_of_the_prefactor_of_exp(−ΔH/RT)_per_s": 17.9}}}, "species": [{"species": "GaBr3(py)", "name": "tribromo(pyridine)gallium", "formula": "C5H5Br3GaN", "spin": "singlet", "starts_relaxed": {"by the learned potential": 32, "by DFT, until clearly higher": 1}, "in_PBE0-D3(BJ)": {"bonds_to_the_centre": [{"ligand": "Br", "count": 3, "distances_Å": {"Ga–Br": 2.301}, "bond_order": 0.92, "relaxed_force_constant_N_per_m": 182, "ligand's_intrinsic_charge_e": -0.3}, {"ligand": "py", "count": 1, "distances_Å": {"Ga–N": 2.043}, "bond_order": 0.47, "relaxed_force_constant_N_per_m": 131, "ligand's_intrinsic_charge_e": 0.32}], "angles_degrees": {"Br–Ga–Br": [114, 116], "Br–Ga–N": [102, 104]}, "centre's_charge_e": {"intrinsic": 0.59, "Bader": 1.5}, "dipole_moment_D": 8.58, "highest_filled_level_eV": -7.69, "orbital_gap_eV": 5.15, "zero_point_energy_kJ_per_mol": 247.7, "entropy_at_298_K_J_per_mol_K": 475, "strongest_harmonic_infrared_bands_[cm⁻¹,km/mol]": [[315, 115], [712, 49], [1107, 38], [1500, 45], [1684, 41]], "atoms_Å": "Ga 0.000 0.000 0.000; Br 0.340 -2.213 -0.530; Br -2.184 0.724 -0.067; Br 1.568 1.440 -0.875; C -0.458 0.192 2.933; C -0.136 0.161 4.275; C 1.183 -0.053 4.641; C 2.138 -0.230 3.652; C 1.742 -0.186 2.332; N 0.468 0.022 1.989; H -1.469 0.357 2.579; H -0.912 0.303 5.014; H 1.464 -0.082 5.686; H 3.178 -0.399 3.894; H 2.443 -0.311 1.515"}}, {"species": "GaBr3", "name": "gallium tribromide", "formula": "Br3Ga", "spin": "singlet", "starts_relaxed": {"by the learned potential": 16, "by DFT, until clearly higher": 3}, "in_PBE0-D3(BJ)": {"bonds_to_the_centre": [{"ligand": "Br", "count": 3, "distances_Å": {"Ga–Br": 2.251}, "bond_order": 1.05, "relaxed_force_constant_N_per_m": 221, "ligand's_intrinsic_charge_e": -0.2}], "angles_degrees": {"Br–Ga–Br": [120]}, "centre's_charge_e": {"intrinsic": 0.61, "Bader": 1.4}, "dipole_moment_D": 0.0, "highest_filled_level_eV": -8.67, "orbital_gap_eV": 6.29, "zero_point_energy_kJ_per_mol": 7.2, "entropy_at_298_K_J_per_mol_K": 355, "strongest_harmonic_infrared_bands_[cm⁻¹,km/mol]": [[111, 4], [349, 129]], "atoms_Å": "Ga 0.000 0.000 0.000; Br 0.598 -1.378 -1.676; Br -0.030 2.226 -0.329; Br -0.569 -0.849 2.005"}}, {"species": "pyridine", "name": "pyridine", "formula": "C5H5N", "smiles": "c1ccncc1", "spin": "singlet"}], "run_times": ["search over shapes, conformers and spins, with the learned potential OrbMol-v2, 3 runs (4 to 15 atoms): 12 to 51 s each on 4 vCPUs (AMD EPYC, Intel Xeon).", "PBE0-D3(BJ) relaxations and vibrations, in the DFT code (15 atoms): 857 s on 8 vCPUs (AMD EPYC).", "single points in four functionals, with PBE0's charges and bond orders, in the DFT code (15 atoms): 249 s on 8 vCPUs (AMD EPYC).", "PBE0-D3(BJ) relaxations and vibrations, in the DFT code, 2 runs (4 to 11 atoms): 23 to 244 s each on 4 vCPUs (AMD EPYC).", "single points in four functionals, with PBE0's charges and bond orders, in the DFT code, 2 runs (4 to 11 atoms): 42 to 44 s each on 4 vCPUs (AMD EPYC).", "CCSD(T) in a triple-zeta basis, and MP2 in a quadruple-zeta one, in the DFT code (15 atoms): 24 s on one H200.", "CCSD(T) in a triple-zeta basis, and MP2 in a quadruple-zeta one, in the DFT code, 2 runs (4 to 11 atoms): 17 to 26 s each on 16 vCPUs (AMD EPYC).", "PBE0-D3(BJ) single points of the two unrelaxed fragments, in the DFT code (4 atoms): 12 s on 8 vCPUs (AMD EPYC)."]}